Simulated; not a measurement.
{"material": "amorphous Si₆₈H₃₂ at 1.885 g/cm³", "nominal_atomic_percent": {"H": 32.0, "Si": 68.0}, "how_its_cells_were_made": "Learned potentials (NEPs) cooled 6 melts of about 131 atoms (starting temperature 2100 to 2400 K) at 4.8 to 330 K/ps, at the stated density. Of several coolings of each, the amorphous one of lowest energy was annealed by the learned potential PET-MAD. The amorphous ones were 6 from NEP89. VASP, in r²SCAN+rVV10 without spin, then relaxed each glass's atoms at 0 K. Springs hindered gas molecules from forming while it was hot. The density is an input. So fast a quench leaves far more dangling bonds than a real film has, and the composition may really crystallise or unmix.", "caution": "Some of these results are doubtful; see the notes after them.", "cell": "Number 5 of 6. One cell's values scatter about the glass's.", "atoms_in_the_cell": {"H": 42, "Si": 90}, "structure": {"method": "A learned potential's quench, last relaxed in r²SCAN+rVV10 by our DFT code.", "cubic_cell_side_angstrom": 13.131, "positions_angstrom": {"H": [[0.78, 8.21, 2.7], [2.61, 2.89, 12.19], [12.54, 12.9, 5.14], [1.49, 4.39, 10.35], [9.47, 6.67, 12.79], [1.22, 9.91, 0.34], [13.11, 7.52, 9.42], [11.82, 6.63, 5.04], [12.25, 5.98, 2.63], [12.2, 5.79, 7.79], [12.2, 12.12, 0.48], [11.63, 9.86, 13.06], [0.14, 2.7, 0.44], [13.0, 2.85, 3.43], [12.26, 5.68, 11.21], [11.77, 9.92, 5.7], [0.81, 4.55, 3.87], [11.47, 0.09, 2.42], [1.47, 11.26, 1.96], [1.06, 0.87, 10.28], [12.24, 1.01, 8.07], [2.64, 11.09, 11.86], [0.63, 5.74, 13.06], [1.07, 11.41, 8.18], [2.49, 11.9, 5.58], [3.87, 12.5, 7.58], [11.84, 3.07, 7.77], [12.06, 12.17, 10.45], [1.62, 0.23, 7.13], [2.86, 0.99, 0.54], [11.91, 9.8, 3.37], [1.46, 10.09, 4.58], [0.05, 6.97, 5.85], [1.91, 3.17, 1.36], [1.67, 2.43, 4.52], [11.03, 7.83, 1.5], [0.48, 9.81, 11.17], [12.26, 2.13, 9.96], [0.76, 3.49, 6.98], [13.04, 8.05, 12.7], [11.18, 8.21, 11.47], [8.62, 12.51, 3.8]], "Si": [[5.51, 12.16, 4.67], [6.63, 4.86, 7.23], [10.97, 0.25, 7.87], [8.5, 7.68, 0.17], [6.41, 6.59, 13.02], [2.1, 5.25, 3.63], [10.21, 8.5, 10.37], [5.6, 2.97, 8.17], [9.73, 6.29, 9.66], [6.41, 5.17, 10.99], [2.89, 7.13, 9.62], [1.06, 8.23, 8.67], [9.04, 12.62, 10.75], [11.53, 3.03, 3.33], [2.96, 1.7, 4.4], [0.98, 9.01, 12.32], [10.94, 4.96, 11.22], [4.95, 6.33, 6.45], [7.51, 12.39, 1.27], [5.44, 2.41, 4.88], [10.53, 7.04, 5.69], [2.13, 4.0, 7.24], [3.75, 2.4, 6.78], [7.31, 10.46, 7.9], [2.53, 0.63, 10.1], [7.46, 6.21, 9.13], [6.8, 0.7, 5.62], [4.55, 9.81, 1.86], [9.72, 8.23, 2.13], [8.5, 1.43, 2.01], [10.71, 5.72, 7.6], [10.46, 2.26, 5.19], [8.28, 2.05, 4.36], [3.58, 9.75, 7.02], [3.19, 12.49, 4.42], [4.5, 7.89, 8.11], [4.98, 3.44, 1.22], [2.86, 4.32, 1.53], [2.01, 6.15, 0.34], [3.77, 8.22, 3.38], [11.83, 2.47, 0.11], [8.52, 9.45, 11.81], [2.78, 5.69, 5.84], [10.99, 5.19, 2.56], [9.19, 1.83, 10.63], [9.25, 1.83, 8.32], [4.62, 1.8, 2.77], [2.92, 0.51, 7.8], [11.32, 2.66, 10.99], [1.33, 7.46, 6.4], [1.86, 7.22, 2.42], [3.12, 11.54, 10.51], [5.71, 12.87, 12.97], [2.53, 4.87, 9.38], [10.53, 4.43, 0.39], [7.13, 12.31, 9.37], [10.5, 3.43, 7.23], [6.72, 4.91, 1.48], [7.07, 1.09, 7.93], [10.76, 9.22, 6.56], [2.89, 7.68, 11.93], [4.57, 3.97, 10.04], [2.04, 10.4, 8.68], [6.86, 9.37, 4.7], [10.63, 10.32, 2.8], [6.54, 8.46, 9.06], [9.05, 11.52, 12.81], [2.9, 11.49, 2.29], [7.5, 3.12, 11.68], [9.63, 11.66, 4.5], [5.46, 11.65, 10.9], [5.6, 10.56, 6.34], [3.88, 0.13, 1.22], [5.7, 7.35, 4.45], [10.93, 11.78, 9.54], [6.26, 9.47, 11.2], [7.11, 4.05, 5.02], [11.14, 11.09, 0.63], [2.4, 9.07, 5.13], [11.12, 0.01, 5.56], [8.39, 3.47, 0.68], [6.42, 10.9, 2.86], [7.18, 5.8, 3.55], [4.91, 8.46, 12.9], [5.61, 2.01, 12.5], [11.45, 9.64, 8.77], [9.39, 6.53, 3.7], [10.85, 1.33, 1.87], [8.7, 10.12, 6.01], [3.65, 2.29, 11.31]]}}, "density": {"method": "It's an input.", "g_per_cm3": 1.88}, "pressure": {"method": "The static pressure at that density, in r²SCAN+rVV10 by our DFT code.", "known_error": "It was within 1.5 GPa of VASP's in 19 films. It depends on the quench, and isn't a prediction of a deposited film's stress.", "gpa": 0.5}, "thermal_conductivity": {"method": "Calculated by the harmonic theory of Allen and Feldman, in r²SCAN+rVV10 without spin, by our plane-wave PAW DFT code. That relaxed the cell's atoms again at its volume, to 0.003 eV/Å, and found its force constants by perturbation theory, at 500 eV and the k-point (¼, ¼, ¼). They were interpolated to 4×4×4 wavevectors. The long-ranged forces of the Born charges are left out in this cell, where the filled and empty levels at that k-point, which may be a defect's, lie within 0.5 eV, and the levels there are smeared by 0.05 eV. A mode's diffusivity sums its couplings to the others by the heat flux, and we gave that sum's delta function a Gaussian's standard deviation of 1.1 meV, which is four spacings of the lower half of the modes. The modes have Bose–Einstein statistics, and the structure is frozen at every temperature. Anharmonicity, the long free paths of sound waves, any electrons' heat and a film's interfaces are left out.", "known_error": "It failed its check, and can read far too low. For 17 films of silicon nitride, silicon and carbon at room temperature, it gave a median 0.7 of the measured value, and 0.4 to 1.0 for eight in ten. It told them apart no better than one constant does. Hydrogenated silicon came out at a third of the measured value, and a bulk diamond-like carbon at under a tenth. Three carbon films read 0.8 to 1.5 at room temperature, and 0.4 to 0.9 at 100 K.", "cautions": ["Some of these results are doubtful; see the notes after them."], "at_300_k_w_per_m_k": 0.531, "along_x_y_and_z_at_300_k_w_per_m_k": [0.192, 0.669, 0.731], "by_temperature_w_per_m_k": {"100 K": 0.334, "150 K": 0.423, "200 K": 0.477, "250 K": 0.51, "300 K": 0.531, "400 K": 0.555, "500 K": 0.568, "600 K": 0.575}, "notes_on_the_results": {"cautions": ["In this cell, some interpolated modes away from Γ are imaginary, and are left out.", "In this cell, halving or doubling the Gaussian changes the value at 100 K by 15%."]}}, "notes_on_the_results": {"caution": ["Some or all of this glass's cells have partly unmixed, into domains about as wide as a cell. So the values can depend on the cell's size, and needn't be a uniform glass's."]}, "run_times": ["r²SCAN+rVV10 relaxation, perturbation theory and Allen–Feldman sums in our DFT code (132 atoms): 2,027 s on 16 vCPUs (AMD EPYC)."]}